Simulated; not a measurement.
{"formula": "Zr2Ni3", "space_group": "Fdd2", "property": "orbital make-up of the electronic states", "method": {"name": "r²SCAN, with Löwdin's projections of the states", "program": "our DFT code", "known_error": "In our tests on 61 crystals, our DFT code and VASP agreed within 0.05 eV on a centre and 1 point on a share nine times in ten, but another choice of orbitals often changes a share by 10 to 60% of itself, and typically moves a centre by 0.1 eV, or by 0.3 for an early metal's d and 0.7 for a metal's p."}, "notes": ["Our DFT code projects the states on free atoms' orbitals, made orthogonal by Löwdin's method, and our own script averages over energy, so counts and shares are approximate.", "A shell's centre is the mean energy of the middle 80% of its filled states, over all its element's atoms, and its marks are the means around their 10% and 90% points. Its count includes its share of the bonds, so a formally empty shell has one too.", "Energies are from the Fermi level, and states are counted down to −12 eV, or −17 for Zr 4d. A shell may have gaps between its marks, so its centre is a mean and needn't be a level. Weight in a distant band can pull a mark far out, and the centre too.", "Densities of states are of both spins, and are converged to about 5%, except beside narrow peaks and in dips. Those at the Fermi level are averaged over about 0.1 eV, so beside a steep edge they take in its tail.", "The rest of the states lies in shells that aren't named, such as most elements' outer s, or in no orbital, as between the atoms. Most metals' empty p shells aren't projected on, so their neighbours' counts and shares take in part of that weight."], "structure": {"cell": {"a": 8.442, "b": 12.401, "c": 5.746}, "sites": [["Zr", "16b", 0.0693, 0.2051, 0], ["Ni", "8a", 0, 0, 0.1173], ["Ni", "16b", 0.0469, 0.1056, 0.4597]], "relaxed_in": "r²SCAN", "starting_structure": "a calculated one from the Alexandria database"}, "values": {"filled_shells": {"Zr 4d": {"electrons_per_atom": 3.2, "centre_eV": -2.45, "lower_mark_eV": -4.3, "upper_mark_eV": -0.4}, "Ni 3d": {"electrons_per_atom": 8.8, "centre_eV": -2.29, "lower_mark_eV": -3.6, "upper_mark_eV": -1.1}}, "states_at_the_fermi_level_per_eV_per_atom": 0.66, "mean_states_per_eV_per_atom_in_ranges_from_the_fermi_level": {"−1.5 to 0 eV": 1.05, "−0.3 to 0 eV": 0.74, "0 to 0.3 eV": 0.76, "0 to 1.5 eV": 0.9}, "shares_at_the_fermi_level_percent": {"Zr 4d": 47, "Ni 3d": 34, "the rest": 19}, "states_at_the_fermi_level_per_eV_per_atom_of_its_element": {"Zr 4d": 0.77, "Ni 3d": 0.37}}, "ground_state": {"method": "r²SCAN", "program": "our DFT code", "energy_above_hull_meV_per_atom": 54, "magnetic_order": "none"}, "notes_on_the_results": {"notes": ["Within 1.5 eV of the Fermi level the density of states, per eV and atom and averaged over about 0.1 eV, is highest (2.56) at the lower end of that range. Within 1.5 eV of the Fermi level it is lowest (0.58) at +0.50 eV."]}, "run_times": {"this_property": ["Our DFT code, r²SCAN single point with density of states (10 atoms, 8×8×8 k-mesh, 15×15×15 k-mesh for the density of states): 3.5 min on 4 vCPUs (AMD EPYC 9R45)."]}}